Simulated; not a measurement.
{"step": "Hf(NH2)Cl3* + H* → Hf(NH2)Cl2* + HCl*", "face": "HfN(100)", "about": "Part of a network of reactions for the thermal atomic layer deposition of HfN on itself. The slab was cut from the crystal at rev-vdW-DF2's lattice (a = 4.529 Å), and is 6.9 Å thick, with its lowest 50% of atoms held and Hf and N outermost. In rev-vdW-DF2 it had the lowest surface energy of 6 endings with the film's own formula, of 6 low-index faces that aren't polar, each in its smallest cell. In rev-vdW-DF2's tests of this slab with Cl, CO and an adatom, a finer k-mesh than the energies' moved an energy of adsorption by up to 0.02 eV (1.1%), a wider cell (where the site was the same) by 0.01 eV (0.6%), and more held layers by 0.07 eV (3.0%), where the percentages are of those energies' mean size. Its low work function can bring the program's warning of density in the vacuum, but 7.5 Å more vacuum moved the energies of NH₃, NH₂ and Br by at most 0.001 eV (0.1% of their binding). Vibrations are taken on a rigid slab, so by the reduced mass the stretch of a bond to one of its N, other than H's, can be a quarter or more too low.", "method": "Plane-wave PAW DFT in our DFT code. rev-vdW-DF2 made the structures and vibrations, from starts that learned potentials proposed, and r²SCAN+rVV10, optB88-vdW and RPBE are single points on those structures. optB88-vdW is close kin to rev-vdW-DF2, so their agreement shows little, and RPBE has no dispersion, so it binds large fragments too weakly. A star marks what is adsorbed. Each fragment is alone in its cell on a clean face, where a film that grows is crowded and rough. Energies are electronic, with no zero-point energy unless they say so. The slab is Hf40N40, with its lowest 40 atoms held, in a cell of 1.03 nm² by 22.5 Å, with a dipole correction. Its k-mesh is 2×2 shifted for structures and 3×3 for energies, which are extrapolated from a Gaussian smearing of 0.2 eV. Each energy had a search for lower electronic states. rev-vdW-DF2's also tested for a magnet, and the other methods have spin only where it found one. Wavenumbers are with the slab held still, so by the reduced mass the stretch of a bond to one of its atoms is too low, by up to about half where that atom is much the lighter. Reactants and products are each at their lowest found, and apart, from runs that aren't among those timed here. Atoms count as bonded within 1.22 times the sum of their covalent radii plus 0.1 Å, and hollows of different stacking aren't told apart.", "search": "The learned potential PET-MAD began 36 scans and 80 guesses with the bonds half made, and refined the lowest. Another learned potential climbed from 32 copies of the lowest tops. DFT tried 1 of the lowest paths, and a lower one may exist. Moves between sites and conformers are taken to be faster than the step. One calculator jumped between all these structures, which is the likely cause of any warning on its trajectory's energy.", "known_errors": ["Against 15 barriers of small molecules on Ru, Rh, Ir and NiAl, derived from measurements (three are those of functionals that match molecular beams, one of them RPBE), the mean absolute error was 0.41 eV (46% of the mean size) in rev-vdW-DF2, 0.50 (55%) in r²SCAN+rVV10, 0.35 (39%) in optB88-vdW and 0.16 (18%) in RPBE. On average rev-vdW-DF2 put the 7 from the gas 0.56 eV (77%) too low, the 5 splittings on the surface 0.29 eV (31%) too low and the 3 recombinations 0.28 eV (22%) too high. In rev-vdW-DF2, 29 differences between them of over 0.2 eV (0.87 on average) were 58% off, and 86% had the right sign. So rev-vdW-DF2 missed our pass mark (0.2 eV and 25%, with differences under 50% off and 85% right in sign). RPBE met it. Trends between faces are barely tested. No measured case had a halogen, a precursor or a large ligand, or was on Mo or a silicide.", "In all 26 whole reactions that were checked against tabulated enthalpies (of metal halides, carbonyls and RuO₄), all four methods put the way from the gaseous precursor to the film too far uphill, by a mean 1.6 to 1.9 eV a molecule (47% to 57% of the mean size). Their spread doesn't show this error, and how it's shared among the steps is unknown.", "A random 162 steps were searched again on PET-MAD alone, about three times as hard and from another seed. In rev-vdW-DF2 its top was over 0.1 eV lower (about 14% of a typical barrier) in 24, and that much higher in 11. Only 10 of the lower ones were converged saddles that lead to the products, and those were at most 0.5 eV lower.", "As a test of the program alone, VASP made r²SCAN+rVV10 single points on the same structures for 1099 steps of smaller fragments without spin. Its barriers differed from our DFT code's by a mean 0.004 eV (0.6% of their mean size), and by at most 0.03."], "outcome": "On the lowest proposed path DFT couldn't converge this step's saddle, so the barrier is only an estimate, which may be too high or too low. The top is no stationary point: DFT relaxed it with its reacting coordinates held where PET-MAD's path was highest, and with springs on any other bond within the adsorbate that was about to part. ", "in_rev-vdW-DF2": {"apart": {"Hf(NH2)Cl3*": "Hf to 4 Hf and 1 N; Cl to 1 Hf (×3); N to 1 Hf", "H*": "H to 1 Hf", "Hf(NH2)Cl2*": "Hf to 4 Hf and 1 N; Cl to 1 Hf (×2); N to 1 Hf"}, "at_the_top": {"bonds_to_the_slab_Å": {"Hf1–N(s)": [2.1], "Hf1–Hf(s)": [3.08, 3.14, 3.14, 3.22], "Cl2–Hf(s)": [2.63], "Cl3–Hf(s)": [2.7], "Cl4–Hf(s)": [2.69], "N5–Hf(s)": [2.27]}, "own_bonds_Å": {"Hf1–Cl2": 2.52, "Hf1–Cl4": 2.45, "Hf1–N5": 2.21, "N5–H6": 1.03, "N5–H7": 1.03, "Cl3–H8": 1.31}, "bader_charge_e": -0.68, "bader_charges_e": {"Hf1": 1.6, "Cl2": -0.74, "Cl3": -0.41, "Cl4": -0.72, "N5": -1.32, "H6": 0.35, "H7": 0.34, "H8": 0.22}, "work_function_eV": {"clean": 2.87, "with_it": 3.26}, "d_band_centre_of_the_bonded_atoms_when_clean_eV": 1.44, "largest_move_of_a_slab_atom_Å": 0.14, "wavenumbers_cm-1": "390i 157i 55 60 71 76 89 106 138 153 163 177 228 263 290 336 434 524 633 638 1476 2134 3325 3407"}}, "notes": ["HCl* has no energy, as it relaxed to Cl* + H*."], "doubts": ["Some of these results are doubtful; see the notes after them."], "notes_on_the_results": {"doubts": ["No minimum was found for HCl on this face, so the barrier leaves out the products. With HCl as a gas they lie 3.71 eV above the reactants in rev-vdW-DF2, and 0.66 eV above this top, so freeing it takes at least that much more."]}, "run_times": ["a search for a fragment's poses with the learned potential PET-MAD (87 atoms): 464 s on 16 vCPUs (Intel Xeon).", "a search for a step's saddles with the learned potential PET-MAD (88 atoms): 2,983 s on 16 vCPUs (AMD EPYC).", "rev-vdW-DF2 search for a saddle and its ends in our DFT code, with the learned potential PET-MAD choosing the steps (88 atoms): 5,020 s on 16 vCPUs (AMD EPYC).", "rev-vdW-DF2 relaxation of a slab in our DFT code (80 atoms): 41 s on 16 vCPUs (AMD EPYC).", "rev-vdW-DF2 single point on a slab in our DFT code, with a search for lower electronic states, 3 runs (80 to 88 atoms): 29 to 745 s each on 16 vCPUs (AMD EPYC).", "r²SCAN+rVV10 single point on a slab in our DFT code, with a search for lower electronic states, 2 runs (80 to 88 atoms): 217 to 399 s each on 16 vCPUs (AMD EPYC, Intel Xeon).", "optB88-vdW single point on a slab in our DFT code, with a search for lower electronic states, 2 runs (80 to 88 atoms): 164 to 331 s each on 16 vCPUs (Intel Xeon).", "RPBE single point on a slab in our DFT code, with a search for lower electronic states, 2 runs (80 to 88 atoms): 51 to 53 s each on 16 vCPUs (AMD EPYC).", "searches for saddles and their ends with a learned potential, and not DFT (88 atoms): 23 s on one shared H100.", "rev-vdW-DF2 force constants of an adsorbate by finite differences in our DFT code, 2 runs (88 atoms): 1,231 to 1,364 s each on 16 vCPUs (AMD EPYC)."]}